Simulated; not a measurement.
{"formula": "GeO2", "space_group": "P4_2/mnm", "property": "a dopant's or impurity's charge states, levels and formation energy", "of": {"defect": "Pb on Ge's site"}, "series": ["Guests on Ge's site in GeO2 (P4_2/mnm)", "Pb on Ge's site in different crystals"], "results": {"r²SCAN": {"method": {"name": "r²SCAN supercell at one k-point, searched from several starting structures in PBEsol, corrected for its size, and set against HSE06's band edges, with the energies of the states that are stable or nearly so from a larger supercell of 234 atoms", "program": "VASP 6.6.1 for the supercells and the alignment of the band edges, and our DFT code for the host's permittivities, gap in HSE06 and competing phases, with our own scripts for the search, the relaxations and the size correction", "known_error": "As it's run here, against 16 measured levels of s and p elements on a site (12 in Si or Ge), this method was 0.09 eV off on average, or 7% of the gap (34% at worst), where guessing mid-gap is 31% off. That passed our mark. It gave no value for 2 more. The tests of the method as it's run here weren't blind: the calculation, and our rules for which values count, were refined after results on those cases had been seen, though nothing was fitted to them. Formation energies were checked only for 8 interstitial 3d metals in Si, and were 0.43 eV (16%) from measured ones on average, and mostly too low.", "formation_energies": "They are VASP's, all lowered by 0.28 eV, which is our DFT code's difference from it on single points at a charge of 0, each with its own elements. That is because VASP's PAW files here are lighter."}, "values": {"host_band_gap_in_HSE06_eV": 3.76, "stable_charges": [0], "transition_levels": [], "formation_energy_with_fermi_level_at_valence_band_top_eV": {"0": 2.5}, "formation_energy_with_fermi_level_in_mid_gap_eV": 2.5, "growth_for_these_energies": {"favours_the_defect": "most", "chemical_potentials_from_elements_at_0_K_eV": {"Pb": -1.68, "Ge": -3.25}, "in_equilibrium_with": ["O₂ gas at 1000 K and 1 bar", "solid PbGeO₃ from the Materials Project"]}}, "bader_charges": {"method": "Bader's partition of r²SCAN's density in our DFT code, on VASP's structures and spins, in units of e. They are usually much smaller than formal charges.", "by_the_cell's_charge": {"0": {"guest": 2.34, "atom_that_it_replaces": 2.61, "nearest_neighbours": [{"element": "O", "count": 6, "mean_charge": -1.26, "in_the_perfect_crystal": -1.3}]}}}, "second_code": {"method": "Our DFT code repeated the stable states in r²SCAN as single points on VASP's structures and spins, with its own PAW files and its own energies of the elements. It then searched each for a lower electronic state, with the spin free and the atoms held. The structures, the band edges, any change in a larger supercell and any hydrogen-like estimate are taken from the first calculation, so those aren't checked.", "formation_energy_from_the_elements_in_mid_gap": {"VASP_eV": 4.35, "dft_eV": 4.07, "difference_as_percent": -6.5}, "search_by_charge": {"0": "It found no state more than 0.05 eV lower."}}}, "HSE06": {"method": {"name": "HSE06 supercell at one k-point, with the atoms relaxed from where r²SCAN left them after a search in PBEsol, and corrected for its size, with r²SCAN's changes of energy in a larger supercell of 234 atoms", "program": "Our DFT code, after the semilocal runs in VASP 6.6.1, with our own scripts for the search, the relaxations and the size correction", "known_error": "As it's run here, against 18 measured levels of s and p elements on a site (13 in Si or Ge), this method was 0.08 eV off on average, or 9% of the gap (36% at worst), and mostly too high, where guessing mid-gap is 32% off. That passed our mark. The tests of the method as it's run here weren't blind: the calculation, and our rules for which values count, were refined after results on those cases had been seen, though nothing was fitted to them."}, "values": {"host_band_gap_eV": 3.78, "stable_charges": [0], "transition_levels": []}}, "DD-RSH-CAM": {"method": {"name": "DD-RSH-CAM supercell at one k-point, with the atoms relaxed from where r²SCAN left them after a search in PBEsol, and corrected for its size, with r²SCAN's changes of energy in a larger supercell of 234 atoms", "program": "Our DFT code, after the semilocal runs in VASP 6.6.1, with our own scripts for the search, the relaxations and the size correction", "known_error": "As it's run here, against 16 measured levels of s and p elements on a site (13 in Si or Ge), this method was 0.10 eV off on average, or 10% of the gap (42% at worst), and mostly too high, where guessing mid-gap is 31% off. That passed our mark. It gave no value for 2 more. The tests of the method as it's run here weren't blind: the calculation, and our rules for which values count, were refined after results on those cases had been seen, though nothing was fitted to them."}, "values": {"host_band_gap_eV": 5.19, "stable_charges": [0], "further_charges_may_be_stable": true, "transition_levels": []}}}, "agreement": "The functionals r²SCAN, HSE06 and DD-RSH-CAM agree that this defect stays neutral, with no donor or acceptor level. Further charges may be stable in DD-RSH-CAM. These results aren't independent: the hybrids start from r²SCAN's structures and spins, or from each other's, and try no other charge, and r²SCAN takes HSE06's band edges.", "formation_energy_from_the_elements_in_mid_gap": {"about": "The guest comes from its element at 0 K, and any atom that it replaces returns to its own, so no compound limits their chemical potentials. The Fermi level is in the middle of HSE06's gap, and each method has its own lowest charge there. The elements have r²SCAN's structures and magnetic orders in each method, but for weak moments and moves worth under 0.05 eV, and any change that r²SCAN found in a larger supercell is added in each. Unless it's noted otherwise, the r²SCAN and rev-vdW-DF2 values are VASP's, shifted by our DFT code's difference from it on single points in r²SCAN. The HSE06 value comes from the same code and supercells as its levels, with no dispersion forces. The rev-vdW-DF2 value comes from single points in VASP on r²SCAN's structures and spins, at each charge within 0.5 eV of the lowest in r²SCAN. HSE06's and rev-vdW-DF2's formation energies haven't been checked against measurements. The shift of VASP's values is 0.28 eV downwards.", "r²SCAN": {"program": "VASP, shifted towards our DFT code", "charge": 0, "energy_eV": 4.07}, "HSE06": {"program": "our DFT code", "charge": 0, "energy_eV": 4.2, "by_charge_with_fermi_level_at_valence_band_top_eV": {"0": 4.2}}, "rev-vdW-DF2": {"program": "VASP, shifted towards our DFT code", "charge": 0, "energy_eV": 4.42}, "agreement": {"on_the_sign": "they agree", "spread_eV": 0.35, "spread_as_percent_of_the_mean_size": 8}}, "explaining_quantities": {"about": "These are for the first supercell, and the charges that came out stable, except those whose energy is only an estimate. Each functional relaxes from the last one's structure, and stops once it's predicted to gain under 8 meV more (16 in r²SCAN, after its first step), so distances may be a few hundredths of an Å off its own minimum, or still the last one's. One k-point can split bonds that should be equal, by as much as 6% for a soft centre in a narrow gap, and so a splitting of that size doesn't show a real distortion. A guest's move off its site may be false too. Orbitals are Kohn–Sham ones at the supercell's one k-point, which misses the band edges, and count from that functional's own valence-band top with no correction for the cell's charge, so they aren't transition levels. The nearest atoms needn't all be bonded.", "host_band_edges_on_r²SCAN's_structure_with_the_mean_potentials_aligned": {"r²SCAN": {"valence_band_top_eV": 0.0, "conduction_band_bottom_eV": 2.48}, "HSE06": {"valence_band_top_eV": -0.94, "conduction_band_bottom_eV": 2.82}}, "host_static_permittivity_in_r²SCAN_principal_values": [10.5, 14.3, 14.3], "r²SCAN": {"moments_and_shares": "within VASP's atomic spheres", "nearest_atoms_of_the_replaced_atom_Å": {"O": [1.88, 1.88, 1.88, 1.88, 1.9, 1.9]}, "by_charge": {"0": {"no_atom_moved_in_this_functional": true, "nearest_atoms_Å": {"O": [2.06, 2.06, 2.08, 2.08, 2.08, 2.08]}, "guest_off_its_site_Å": 0.01, "largest_move_of_a_host_atom_Å": 0.21, "the_cell's_moment_μB": 0, "highest_filled_orbital": {"eV": -0.2, "percent_on_the_guest": 0}, "lowest_empty_orbital": {"eV": 3.4, "percent_on_the_guest": 9}}}}, "HSE06": {"moments_and_shares": "Hirshfeld's and Voronoi's, in our DFT code", "nearest_atoms_of_the_replaced_atom_Å": {"O": [1.88, 1.88, 1.88, 1.88, 1.91, 1.91]}, "by_charge": {"0": {"nearest_atoms_Å": {"O": [2.06, 2.06, 2.06, 2.06, 2.06, 2.06]}, "guest_off_its_site_Å": 0.0, "largest_move_of_a_host_atom_Å": 0.2, "the_cell's_moment_μB": 0, "highest_filled_orbital": {"eV": -0.22, "percent_on_the_guest": 0}, "lowest_empty_orbital": {"eV": 4.75, "percent_on_the_guest": 7}}}}, "DD-RSH-CAM": {"moments_and_shares": "Hirshfeld's and Voronoi's, in our DFT code", "nearest_atoms_of_the_replaced_atom_Å": {"O": [1.87, 1.87, 1.87, 1.87, 1.92, 1.92]}, "by_charge": {"+2": {"is_settled": false, "nearest_atoms_Å": {"O": [1.95, 1.97, 2.01, 2.09, 2.15, 2.3]}, "guest_off_its_site_Å": 0.47, "largest_move_of_a_host_atom_Å": 0.97, "the_cell's_moment_μB": 0, "highest_filled_orbital": {"eV": -0.23, "percent_on_the_guest": 0}, "lowest_empty_orbital": {"eV": 5.8, "percent_on_the_guest": 14}}, "0": {"nearest_atoms_Å": {"O": [2.06, 2.06, 2.06, 2.06, 2.07, 2.07]}, "guest_off_its_site_Å": 0.0, "largest_move_of_a_host_atom_Å": 0.2, "the_cell's_moment_μB": 0, "highest_filled_orbital": {"eV": -0.22, "percent_on_the_guest": 0}, "lowest_empty_orbital": {"eV": 6.26, "percent_on_the_guest": 8}}}}}, "structure": {"host": {"relaxed_in": "r²SCAN", "relaxed_by": "our DFT code", "cell": {"a": 4.412, "c": 2.87}, "sites": [["Ge", "2a", 0, 0, 0], ["O", "4f", 0.3061, 0.3061, 0]], "starting_structure": "a measured one from the Crystallography Open Database"}, "defect_in_r²SCAN": {"supercell_vectors_Å": [[0.0, 8.823, -5.74], [8.823, 0.0, -5.74], [-8.823, 0.0, -5.74]], "the_16_nearest_atoms_from_the_guest_by_charge_Å": {"0": [["O", 1.45, 1.46, 0.0], ["O", -1.47, -1.45, 0.0], ["O", 0.9, -0.92, 1.63], ["O", 0.91, -0.92, -1.63], ["O", -0.92, 0.91, -1.62], ["O", -0.92, 0.92, 1.62], ["Ge", -0.01, 0.0, -2.94], ["Ge", -0.01, 0.0, 2.94], ["O", 3.02, -1.32, 0.0], ["O", 1.32, -3.03, 0.0], ["O", -1.33, 3.03, 0.0], ["O", -3.03, 1.33, 0.0], ["O", 1.35, 1.36, -2.88], ["O", 1.35, 1.36, 2.88], ["O", -1.37, -1.36, -2.88], ["O", -1.37, -1.36, 2.88]]}}}, "notes": {"on all the methods": ["Charges from +2 to −2 were calculated, in a supercell of 96 atoms whose images lie 10.5 Å apart. There, at one mean-value k-point, away from Γ, VASP relaxed 25 defect structures with PBEsol, and then, with r²SCAN, the best at each charge that the defect held. A relaxation stops, often at its first step in the second functional, once it is predicted to gain under 4 meV more in the first or 8 meV in the second (16 after its first step), and that gain is counted. One that runs out of steps may have up to 50 meV left. The size correction (after Kumagai and Oba) uses a static permittivity of 10.5 to 14.3 by axis. Of the structures in PBEsol, 4 began from random distortions, at a charge of 0. Where PBEsol left other forms near the best there, the lowest few were relaxed in r²SCAN too. Last, one in PBEsol began from the best structure of a nearby charge. That stage found no clearly lower state that is counted.", "An electron that might trap itself beside it wasn't sought.", "Only the nearest neighbours are listed, so longer bonds may be left out.", "Every value leaves out spin–orbit coupling, which in r²SCAN hardly changes the host's gap.", "The host was relaxed with its symmetry kept. On a coarser k-mesh that both codes took, VASP's gap with the supercell's PAW files differs from our DFT code's in HSE06 by −0.042 eV (−1.1%), and in DD-RSH-CAM by −0.134 eV (−2.6%). The conduction-band bottom is set by our DFT code's gap, so depths below it from VASP's cells would change by as much against VASP's own.", "DD-RSH-CAM's share of exact exchange comes from the electronic permittivity in r²SCAN, and wasn't made self-consistent. Fitted to the screening in the random-phase approximation on r²SCAN's bands, its inverse range is 1.53 Å⁻¹.", "The search can still miss a lower structure. In 91 settled defects of a random sample, twelve further random starting structures at each charge that they held lowered the least energy at some Fermi level by over 0.1 eV in 11, in r²SCAN's first supercell. The median of those falls was 0.4 eV (17% of the gap), and the largest 1.9 eV. Counting unstable charges too, 27 of 424 states fell by over 0.1 eV. This record's values include no such further random structures.", "To scale any error here, 0.1 eV is 2.7% of this crystal's gap in HSE06. The tests and other runs of ours that the methods' notes cite mostly used earlier builds of the programs."], "on r²SCAN": ["Aligned by the mean electrostatic potential, HSE06's valence-band top lies 0.94 eV below r²SCAN's, and its conduction-band bottom 0.34 eV above r²SCAN's, whose gap is 2.48 eV with the supercell's settings. Unless it is said below, a deep level stays put while those edges move, so its depth changes by that edge's shift.", "With r²SCAN, VASP also relaxed the states that are stable or nearly so in a larger supercell, of 234 atoms whose images lie 13.5 Å apart, and corrected them likewise. That changed their energies by −0.09 eV at 0. The results include those changes, while the structures are the first cell's. Any other charge takes the change of the nearest one that was repeated. Counting from the valence-band top, the first cell alone gave no level in the gap.", "The defect is neutral at every Fermi level, with no level in the gap.", "At a charge of 0, it has 6 O at 2.07 Å, where Ge had 6 O at 1.88 to 1.91 Å.", "Spin–orbit coupling is left out, and could move a level in the 6p shell of Pb by half an eV or more, though hardly one in its 6s shell.", "With the Fermi level at the valence-band top, the formation energy is 4.40 eV at a charge of +2. By these runs that charge is never stable, and in a larger cell the defect may not keep it.", "O₂ is taken as no richer than at 1000 K and 1 bar, and all else is at 0 K.", "HSE06 often makes so wide a gap too narrow, by a few tenths of an eV or, in the widest, by over 2 eV, so levels may lie further from one edge or both than is given, and one just inside the true gap may be missed. The edges' error also passes into the formation energies of charged states, and of those with a shallow or localised carrier.", "The chemical potentials rest on energies at 0 K in r²SCAN, by our DFT code, of the elements, the host and any competing phases, each relaxed within its symmetry and searched for lower magnetic states in small cells. Those phases were picked from lists of known and predicted crystals by earlier calculations and learned potentials' estimates, so one may have been missed. Unmeasured cells that seem to be only the host with a little of the guest weren't counted."], "on HSE06": ["Our DFT code then relaxed the perfect cell and two of the defect's structures in HSE06, on the same lattice. The perfect cell's atoms moved by up to 0.01 Å, which gained 0.04 eV, and the defect's structures were given the same moves beforehand. The valence-band top and the gap of 3.78 eV are HSE06's by our DFT code for the crystal's own cell, whose atoms were relaxed likewise, but on a k-mesh and with its symmetry kept. That widened the gap by 0.02 eV.", "At each structure's end our DFT code searched for a lower electronic state, with the net spin free. The atoms were held in that search, so it can miss a state that is lower only once they have moved. For the states that count it found none more than 0.03 eV lower.", "With r²SCAN, VASP also relaxed the states that are stable or nearly so in a larger supercell, of 234 atoms whose images lie 13.5 Å apart, and corrected them likewise. That changed their energies by −0.09 eV at 0. HSE06 wasn't run in that cell, and its energies at those charges are given the same changes. Any other charge takes the change of the nearest one that was repeated.", "The defect is neutral at every Fermi level, with no level found in the gap. No positive state was found to be stable in the gap. No negative state was found to be stable in the gap.", "Counting from the valence-band top, the study from r²SCAN's energies, in HSE06's gap of 3.76 eV on r²SCAN's structure, has no level in the gap.", "At a charge of 0, it has 6 O at 2.06 Å, where Ge had 6 O at 1.87 to 1.92 Å.", "The defect's own relaxation in HSE06 gained 0.12 eV at +2 and 0.01 eV at 0.", "Spin–orbit coupling is left out, and could move a level in the 6p shell of Pb by half an eV or more, though hardly one in its 6s shell.", "HSE06 often makes so wide a gap too narrow, by a few tenths of an eV or, in the widest, by over 2 eV, so levels may lie further from one edge or both than is given, and one just inside the true gap may be missed."], "on DD-RSH-CAM": ["Our DFT code then relaxed the perfect cell and two of the defect's structures in DD-RSH-CAM, on the same lattice. The perfect cell's atoms moved by up to 0.01 Å, which gained 0.12 eV, and the defect's structures were given the same moves beforehand. The valence-band top and the gap of 5.19 eV are DD-RSH-CAM's by our DFT code for the crystal's own cell, whose atoms were relaxed likewise, but on a k-mesh and with its symmetry kept. That widened the gap by 0.04 eV. DD-RSH-CAM's share of exact exchange falls from 100% at short range to 25% at long range, which is the inverse of the crystal's electronic permittivity, and is half way between at 0.3 Å.", "At a charge of +2, some of the holes are in a bond between the host's own O atoms. In DD-RSH-CAM the lowest such bond that we found in the perfect crystal, calculated likewise, has its own level (+2/0) 0.50 eV above the valence-band top. The defect's state in DD-RSH-CAM lies 0.77 eV higher than it would with such holes in such bonds far away (by that bond's energy in the first supercell), so they are taken as the host's, and that method counts no charge from +2 up. Whether a charge more positive than 0 is stable isn't known.", "At each structure's end our DFT code searched for a lower electronic state, with the net spin free. The atoms were held in that search, so it can miss a state that is lower only once they have moved. For the states that count it found none more than 0.03 eV lower.", "With r²SCAN, VASP also relaxed the states that are stable or nearly so in a larger supercell, of 234 atoms whose images lie 13.5 Å apart, and corrected them likewise. That changed their energies by −0.09 eV at 0. DD-RSH-CAM wasn't run in that cell, and its energies at those charges are given the same changes. Any other charge takes the change of the nearest one that was repeated.", "As the Fermi level rises through the gap, the defect's charge seems to go from +2 to 0. (+2/0) isn't settled, and came out 0.11 eV above the valence-band top and 5.09 eV below the conduction-band bottom. It takes more than one electron at once, and there the charge +1 lies at most 0.11 eV higher (which is what a free hole adds to the charge of 0), so the size of any negative U isn't known. No negative state was found to be stable in the gap.", "Counting from the valence-band top, the study from r²SCAN's energies, in HSE06's gap of 3.8 eV, has no level in the gap.", "At a charge of 0, it has 6 O at 2.07 Å, where Ge had 6 O at 1.87 to 1.92 Å. At a charge of +2, it has 6 O at 1.95 to 2.30 Å, where Ge had 6 O at 1.87 to 1.92 Å, and lies 0.5 Å off the site, and one O atom has moved 1.0 Å off its site, and two O have formed a bond of 1.46 Å.", "The defect's own relaxation in DD-RSH-CAM gained 0.26 eV at +2 and 0.03 eV at 0.", "Spin–orbit coupling is left out, and could move a level in the 6p shell of Pb by half an eV or more, though hardly one in its 6s shell. That near the valence-band top, and at so high a charge, (+2/0) may not lie in the gap at all, given the error of the correction for the cell's size.", "In our tests on oxides of Zn, Cd or main-group metals, DD-RSH-CAM's gap was usually wider than the measured one, in nine of them by 0.7 eV on average. So this gap may be too wide, and levels may lie nearer one edge or both than is given.", "This Pb has no valence electron left to give once the defect's charge is 0, so at +2 the further holes are on the host's atoms."]}, "run_times": ["HSE06 single point, with a search for lower states, in our DFT code (96 atoms): 311 s on 8 vCPUs (AMD EPYC).", "HSE06 relaxation, with a search for lower states, in our DFT code, 3 runs (96 atoms): 208 to 504 s each on 8 vCPUs (AMD EPYC).", "HSE06 band edges of the host in our DFT code (6 atoms): 5 s on 16 vCPUs (AMD EPYC).", "HSE06 relaxation of the host's own cell in our DFT code (6 atoms): 18 s on 8 vCPUs (AMD EPYC).", "HSE06 band edges of the host in our DFT code (6 atoms): 11 s on 8 vCPUs (AMD EPYC).", "DD-RSH-CAM single point, with a search for lower states, in our DFT code (96 atoms): 430 s on 8 vCPUs (AMD EPYC).", "DD-RSH-CAM relaxation, with a search for lower states, in our DFT code, 3 runs (96 atoms): 293 to 1,462 s each on 8 vCPUs (AMD EPYC, Intel Xeon).", "DD-RSH-CAM band edges of the host in our DFT code (6 atoms): 8 s on 16 vCPUs (AMD EPYC).", "DD-RSH-CAM relaxation of the host's own cell in our DFT code (6 atoms): 23 s on 8 vCPUs (AMD EPYC).", "DD-RSH-CAM band edges of the host in our DFT code (6 atoms): 26 s on 8 vCPUs (AMD EPYC).", "HSE06 single point of a reference in our DFT code, 2 runs (1 to 2 atoms): 18 to 20 s each on 8 vCPUs (AMD EPYC).", "r²SCAN single point, with a search for lower states, in our DFT code, 2 runs (96 atoms): 49 to 89 s each on 8 vCPUs (AMD EPYC).", "r²SCAN single point of a reference in our DFT code, 2 runs (1 to 2 atoms): 4 s each on 8 vCPUs (AMD EPYC)."]}